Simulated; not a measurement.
{"material": "amorphous Zr₅₈Ba₃₃Si₉ oxide", "family": "amorphous high-κ oxides", "design": {"base": "Zr", "second": "Si", "second_percent": 9, "third": "Ba", "third_percent": 33, "fourth": null, "fourth_percent": 0, "nitrogen": 0}, "nominal_atomic_percent": {"Ba": 12.36, "O": 62.55, "Si": 3.37, "Zr": 21.72}, "method": "One cell of this glass, which learned potentials quenched from the melt and DFT then relaxed. One cell's values scatter about the glass's. Springs kept the hot anions from pairing. So fast a quench leaves more disorder than a real glass has, and the composition may really crystallise or unmix. VASP then calculated the cells in r²SCAN+rVV10 at one k-point, without spin. A cell counts as relaxed if no force is over 0.15 eV/Å. A learned potential proposes how the ions follow a strain or a field, and directions in which it slides are pinned. That can leave one cell's modulus a fifth too high. The moduli are Voigt's averages, an upper bound. Neighbours are counted within 1.32 times the cation's usual distance to its three nearest anions, and their means are over the cations. The mean bond length averages each kind of bond's median. The formation energy is from the elements' crystals and molecules, whose runs had their own cutoff and k-meshes, with no correction. The electrons' responses are plain r²SCAN's. The spectrum is of independent electrons on a finer mesh, with the empty bands raised by HSE06's shift. Tauc's line is fitted where α is 30,000 to 200,000 per cm, and no gap is given where it ends well below the cells' lowest transitions. The index is at 633 nm, from ε∞ in a finite field, with that spectrum's dispersion.", "check_against_measurements": {"summary": "Against measurements on dense films and bulk glasses of oxides and oxynitrides, this method's mean error, and its root-mean-square error in a change, were: density 1% low and 5% (45 cases); Young's modulus 18% low and 21% (29 cases); index 1% high and 3% (34 cases); dielectric constant κ 3% low and 37% (76 cases); Tauc gap 13% low and 23% (31 cases, and 1 with no value). Over amorphous materials of all sorts, they were 1% high and 2% for 50 bond lengths, and 1% high and 13% for 53 coordination numbers. No formation energy or thermal conductivity was compared.", "properties": {"density": {"bar": "met", "least_change_taken_as_resolved": "12%"}, "Young's modulus": {"bar": "missed, with an error in a change of 21% (23% among films), against a bar of 11% and 64% for predicting no change", "least_change_taken_as_resolved": "26%"}, "refractive index": {"bar": "missed, with an error in a change of 4.1% among films, against a bar of 3.5% and 19% for predicting no change", "least_change_taken_as_resolved": "7%"}, "dielectric constant κ": {"bar": "missed, with an error in a change of 37% (45% among films), against a bar of 15% and 90% for predicting no change", "least_change_taken_as_resolved": "57%"}, "Tauc gap": {"bar": "missed, with an error in a change of 23%, against a bar of 9% and 39% for predicting no change", "least_change_taken_as_resolved": "26%"}, "mean bond length": {"bar": "missed, with an error in a change of 2.7% among films, against a bar of 2% and 22% for predicting no change", "least_change_taken_as_resolved": "4%"}, "mean coordination number": {"bar": "missed, with an error in a change of 13% (15% among films), against a bar of 10% and 69% for predicting no change", "least_change_taken_as_resolved": "17%"}}}, "known_limit": "In the comparison with measurements, five of nine films with much La or Zr had a calculated κ of 1.6 to 1.8 times the measured one, though two of LaLuO₃ had a third too little. So a rise in κ that comes from adding either may not be real.", "atoms_in_the_cell": {"Ba": 12, "O": 62, "Si": 3, "Zr": 22}, "density_g_per_cm3": 5.103, "youngs_modulus_gpa": 85.602, "mean_coordination": 6.297, "mean_bond_length_angstrom": 2.331, "formation_energy_ev_per_atom": -3.491, "static_dielectric_constant": 16.543, "refractive_index": 1.975, "tauc_gap_ev": 5.178, "bulk_modulus_gpa": 82.823, "shear_modulus_gpa": 32.236, "electronic_dielectric_constant": 3.784, "hse06_gap_between_levels_at_gamma_ev": 4.822, "failures": [], "structure_from_the_learned_potential": {"cubic_cell_side_angstrom": 11.6, "positions_angstrom": {"Ba": [[0.34, 5.481, 9.108], [6.259, 4.662, 5.462], [9.295, 0.237, 9.637], [3.91, 3.72, 9.981], [4.597, 0.164, 8.216], [3.65, 2.127, 2.719], [1.107, 7.763, 4.229], [0.863, 0.462, 5.484], [6.682, 7.021, 2.116], [10.299, 5.144, 2.185], [7.237, 0.467, 6.102], [3.174, 5.637, 1.867]], "O": [[0.089, 3.817, 7.104], [5.396, 9.055, 3.479], [1.725, 0.448, 3.07], [11.293, 1.251, 10.536], [9.013, 2.768, 8.72], [6.682, 11.254, 9.716], [5.616, 4.456, 2.789], [10.272, 8.698, 2.154], [8.052, 8.384, 11.269], [1.553, 0.676, 0.429], [8.524, 6.032, 3.736], [9.346, 0.056, 1.533], [6.787, 10.524, 0.647], [7.874, 4.72, 0.612], [4.911, 2.426, 6.57], [10.279, 8.172, 5.095], [4.251, 7.862, 6.124], [11.199, 5.369, 4.711], [5.25, 11.503, 4.44], [9.85, 1.781, 5.222], [8.779, 4.377, 6.236], [8.318, 2.941, 2.899], [5.967, 9.856, 6.625], [7.717, 2.083, 11.194], [1.436, 3.089, 9.937], [4.647, 7.035, 0.281], [7.902, 9.325, 2.742], [7.571, 8.509, 8.699], [0.656, 9.73, 7.015], [2.55, 8.417, 8.42], [11.134, 1.132, 7.723], [10.818, 7.314, 10.844], [4.15, 0.777, 10.719], [2.624, 1.838, 7.732], [5.304, 2.885, 0.284], [10.623, 3.969, 11.328], [11.097, 1.95, 1.999], [8.78, 5.573, 9.61], [6.134, 1.148, 1.954], [2.961, 6.086, 9.486], [10.026, 9.421, 9.008], [2.442, 2.747, 5.252], [9.216, 10.334, 6.068], [1.299, 9.872, 1.88], [2.028, 8.888, 11.194], [5.323, 5.964, 7.483], [3.069, 10.464, 6.732], [3.738, 10.897, 1.76], [1.49, 6.398, 6.685], [10.811, 11.099, 3.616], [4.488, 9.765, 10.806], [2.489, 5.537, 4.226], [0.867, 6.85, 1.735], [10.826, 10.175, 0.126], [2.1, 3.543, 1.072], [8.01, 11.543, 3.866], [1.987, 10.983, 9.099], [5.172, 8.115, 9.122], [3.092, 4.386, 7.083], [7.543, 7.059, 6.048], [2.692, 9.836, 4.106], [10.039, 7.117, 7.64]], "Si": [[3.345, 2.823, 6.625], [2.458, 10.647, 2.75], [2.061, 9.831, 7.848]], "Zr": [[0.576, 2.682, 0.205], [8.797, 3.83, 10.528], [8.945, 9.738, 0.977], [3.628, 7.812, 10.427], [1.353, 4.71, 5.566], [2.893, 10.873, 11.386], [3.36, 6.547, 7.472], [9.198, 7.536, 9.585], [6.772, 3.388, 1.614], [11.52, 11.525, 1.58], [9.978, 2.93, 6.942], [0.279, 8.327, 0.61], [9.422, 9.736, 4.083], [6.441, 9.346, 10.285], [9.371, 6.191, 5.476], [6.297, 10.799, 2.812], [10.364, 9.056, 7.131], [6.092, 0.902, 11.506], [4.495, 9.681, 5.183], [0.978, 1.335, 9.001], [9.409, 1.397, 3.261], [6.222, 7.846, 7.258]]}}, "structure_relaxed_by_dft": {"cubic_cell_side_angstrom": 11.547, "positions_angstrom": {"Ba": [[0.523, 5.602, 8.985], [6.501, 4.23, 5.21], [9.16, 0.264, 9.651], [3.806, 3.475, 9.992], [4.606, 11.468, 8.258], [3.551, 2.409, 2.806], [1.305, 7.632, 4.377], [0.764, 0.35, 5.464], [6.718, 7.022, 2.212], [10.217, 5.303, 2.273], [7.178, 0.417, 6.112], [3.226, 5.856, 1.735]], "O": [[0.174, 3.769, 7.065], [5.279, 9.0, 3.426], [1.659, 0.662, 2.854], [11.029, 1.338, 10.846], [9.019, 2.771, 8.76], [6.669, 11.134, 9.889], [5.602, 4.546, 2.707], [10.228, 8.618, 2.139], [8.101, 8.303, 11.425], [1.621, 0.747, 0.025], [8.391, 6.052, 4.034], [9.23, 0.213, 1.378], [6.627, 10.386, 0.78], [7.93, 4.749, 0.737], [4.957, 2.162, 6.604], [10.47, 8.178, 5.053], [3.77, 7.728, 5.642], [11.211, 5.361, 4.748], [5.167, 11.439, 4.478], [9.837, 1.801, 5.237], [8.841, 4.411, 6.378], [8.147, 2.946, 3.077], [5.878, 9.688, 6.503], [7.612, 2.2, 11.194], [1.275, 3.099, 9.884], [5.141, 7.541, 11.402], [7.886, 9.312, 2.833], [7.187, 8.187, 9.04], [0.451, 9.726, 7.095], [2.163, 8.202, 8.446], [11.145, 1.117, 7.898], [10.787, 7.268, 10.827], [4.177, 0.701, 10.712], [2.694, 1.775, 7.963], [5.211, 2.877, 0.373], [10.603, 4.249, 11.294], [11.014, 2.146, 1.975], [8.476, 5.556, 9.587], [6.112, 1.161, 2.014], [3.132, 5.872, 9.387], [9.553, 9.365, 8.922], [2.427, 2.477, 5.404], [9.265, 10.401, 5.974], [1.291, 10.071, 1.593], [2.132, 8.612, 11.249], [5.616, 6.058, 6.674], [2.941, 10.248, 6.772], [3.725, 10.869, 1.701], [1.685, 6.186, 6.539], [10.724, 11.121, 3.409], [4.323, 9.714, 10.209], [2.456, 4.954, 3.898], [0.893, 6.881, 1.835], [10.705, 10.122, 0.061], [2.176, 3.753, 0.921], [7.971, 0.014, 3.853], [1.895, 10.796, 9.156], [4.698, 7.797, 8.38], [3.317, 4.245, 6.989], [8.238, 7.759, 6.376], [2.509, 9.977, 4.01], [10.212, 6.989, 7.803]], "Si": [[3.406, 2.62, 6.722], [2.367, 10.78, 2.627], [1.875, 9.677, 7.877]], "Zr": [[0.511, 2.962, 0.232], [8.765, 3.876, 10.525], [8.9, 9.746, 1.051], [3.565, 7.714, 10.071], [1.436, 4.495, 5.509], [2.876, 10.715, 11.311], [3.619, 6.412, 7.216], [9.119, 7.455, 9.663], [6.759, 3.376, 1.593], [11.416, 0.168, 1.235], [10.019, 2.873, 6.999], [0.274, 8.311, 0.653], [9.483, 9.687, 4.075], [6.29, 9.144, 10.609], [9.502, 6.172, 5.634], [6.235, 10.788, 2.884], [10.118, 8.937, 7.094], [6.041, 0.889, 11.515], [4.307, 9.593, 5.109], [0.998, 1.223, 9.241], [9.367, 1.42, 3.247], [6.419, 7.856, 7.186]]}}, "run_times": ["melt and quench on the learned potential PET-MAD-S 1.6 (with VASP's single points, to correct its pressure), 6 runs (99 to 101 atoms): 4,994 to 6,849 s each on 4 vCPUs (AMD EPYC, Intel Xeon).", "r²SCAN+rVV10 relaxation in VASP, 6 runs (99 to 101 atoms): 381 to 2,844 s each on 16 vCPUs (AMD EPYC, Intel Xeon).", "r²SCAN response to a field in VASP, 4 runs (99 to 101 atoms): 1,507 to 3,226 s each on 16 vCPUs (AMD EPYC, Intel Xeon).", "r²SCAN+rVV10 force constants in VASP, 4 runs (99 to 101 atoms): 611 to 1,458 s each on 16 vCPUs (AMD EPYC, Intel Xeon).", "r²SCAN+rVV10 elastic constants in VASP, 6 runs (99 to 101 atoms): 528 to 1,787 s each on 16 vCPUs (AMD EPYC, Intel Xeon).", "HSE06 levels in VASP, 4 runs (99 to 101 atoms): 165 to 511 s each on 16 vCPUs (AMD EPYC).", "r²SCAN optical spectrum in VASP, 4 runs (99 to 101 atoms): 870 to 1,232 s each on 16 vCPUs (Intel Xeon)."]}